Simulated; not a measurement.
{"formula": "Cr3Se2S2", "space_group": "C2/m", "property": "magnetic moments under pressure", "method": {"name": "r²SCAN, from cells of slightly less and more volume with the shape and atoms relaxed, at 0 K", "program": "dft", "known_error": "In our tests of r²SCAN on three strongly magnetic metals, the net moment's fall with pressure was within 12% of the measured one in two of them, but three times too small in YFe₂, and in 29 crystals whose d ln m/d ln V was 1 or more, another meta-GGA found no magnetic order in half, and typically differed by a factor of two in the rest."}, "notes": ["r²SCAN can give V, Cr or Mn moments that are too large, or that the real metal lacks, and may then make it far too soft. In one test, on ten metals in which a third or more of the atoms were of those elements and had at least 1 μB, three bulk moduli were 24 to 43% below the measured ones, and the rest within 18%.", "The remaining notes are on the crystal's structure and ground state.", "Without a U, r²SCAN can turn an insulating sulfide or selenide with moments into a metal, as r²SCAN did GaV₄S₈ in our tests, though most such metals had no gap in HSE06 either.", "r²SCAN can give a metal moments that are too large, or that the real one lacks, and can choose the wrong order.", "r²SCAN's large moments on Cr made several metals' volumes over 5% too large in our tests."], "values": {"log_moment_slope_with_log_volume": 0.36, "hydrostatic_bulk_modulus_GPa": 78.8}, "structure": {"cell": {"a": 12.873, "b": 3.54, "c": 6.263, "beta": 115.18}, "sites": [["Cr", "2a", 0, 0, 0], ["Cr", "4i", 0.2613, 0, 0.2671], ["Se", "4i", 0.1223, 0, 0.4565], ["S", "4i", 0.364, 0, 0.0121]], "relaxed_in": "r²SCAN", "starting_structure": "a calculated one from the Open Quantum Materials Database"}, "ground_state": {"method": "r²SCAN", "program": "dft", "energy_above_hull_meV_per_atom": 16, "magnetic_order": "ferromagnetic"}, "notes_on_the_results": {"notes": ["With 2% less and more volume (steps of 0.02 in ln V), and the shape and atoms relaxed, in the same magnetic order, the pressure changes by +1.65 and −1.50 GPa, which is a bulk modulus of 78.8 GPa. Each 1% of volume changes a by 0.37%, b by 0.29% and c by 0.32%, and the angles too.", "The integral of the spin density's size, which is 1.60 μB per atom, changes by −0.72% when squeezed and by +0.73% when stretched, so d ln m/d ln V is 0.36. The net moment doesn't change.", "The remaining notes are on the crystal's structure and ground state.", "Another structure of this formula, one from Alexandria in space group C2/m too but with its atoms arranged differently, lies 16 meV per atom below the crystal."]}, "run_times": {"this_property": ["r²SCAN relaxation in a fixed cell, 7 runs (7 atoms, 768 k-points, spin-polarised): from 36 s (3 steps) to 87 s (4 steps) on 16 vCPUs (Intel Xeon), summing to 6.4 min."]}}